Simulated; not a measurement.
{"formula": "WMoO6", "space_group": "Amm2", "property": "lattice thermal conductivity", "of": {"temperature_K": 300}, "method": {"name": "harmonic phonons by finite displacements in r²SCAN", "program": "Our DFT code for the forces and phonopy 4.13 for the interpolation, with our own scripts for the force constants and sums", "known_error": "In our tests of r²SCAN, 11 of 136 crystals with a measured structure had an imaginary mode, and in 7 crystals whose lowest mode was at 20i to 73i cm⁻¹, VASP's lay within 9 cm⁻¹ of it."}, "notes": ["Wavevectors q are in the reciprocal axes of the conventional cell.", "The values leave out spin–orbit coupling.", "The remaining notes are on the crystal's structure and ground state.", "The gap in r²SCAN is typically 20 to 30% too narrow, by our tests."], "caution": "Some of these results are doubtful; see the notes after them.", "structure": {"cell": {"a": 7.364, "b": 5.512, "c": 5.559}, "sites": [["W", "2a", 0, 0, 0], ["Mo", "2b", 0.5, 0, 0.1482], ["O", "4c", 0.2509, 0, 0.0693], ["O", "4d", 0, 0.2455, 0.7965], ["O", "4e", 0.5, 0.2443, 0.3425]], "relaxed_in": "r²SCAN", "starting_structure": "a calculated one from the Materials Project"}, "values": {"conductivity_W_per_m_K": null}, "ground_state": {"method": "r²SCAN", "program": "our DFT code", "energy_above_hull_meV_per_atom": 7, "magnetic_order": "none"}, "notes_on_the_results": {"notes": ["No conductivity was calculated, since the Boltzmann equation needs every phonon to be real.", "There are imaginary modes at 3 of the 10 wavevectors that were calculated. The lowest calculated mode is 65i cm⁻¹ at q = (1/2, 0, 1). It has 95% of its kinetic energy on O. O moves furthest. So the crystal would distort at 0 K, unless zero-point motion prevents it. Heat can make such a structure stable, which harmonic phonons can't show."]}, "run_times": {"this_property": ["Our DFT code, r²SCAN single point, 17 runs (8 atoms, 256 k-points): 18 to 32 s each on 4 vCPUs, summing to 6.5 min.", "Our DFT code, r²SCAN single point, 80 runs: from 9 s (16 atoms, 128 k-points) to 53 s (32 atoms, 64 k-points) on 16 vCPUs (AMD EPYC), summing to 23 min.", "Our DFT code, r²SCAN DFPT permittivity and Born charges with their ground state (8 atoms, 128 k-points, further k-points of its own for the field's response): 12 s on 16 vCPUs (AMD EPYC).", "phonopy, phonon spectrum and thermal properties from given force constants (8 atoms): 3 s on 4 vCPUs (AMD EPYC).", "phonopy, phonon density of states from given force constants (8 atoms): 3 s on 4 vCPUs (AMD EPYC).", "Together these used 6.8 vCPU-hours."]}}